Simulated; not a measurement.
{"formula": "K4MnRu4(CO3)8·8H2O", "space_group": "P-1", "property": "magnetocrystalline anisotropy and orbital moments", "method": {"name": "r²SCAN with spin–orbit coupling, in the projected form, by second variation", "program": "dft", "known_error": "Our tests hardly cover such a crystal, and so don't give its error. r²SCAN has no unique form for spins that can tilt. On 60 random magnets with small cells, in the DFT code but with older PAW data and coarser k-meshes, the spin–orbit part in its multicollinear form, which we trust less, differed from the projected form's by a median of 21%, and had the other sign for 6. In the projected form, second variation came within 10% of self-consistent runs for 56 of the 58 of those that had both."}, "notes": ["These values belong to the calculated collinear order, which may well not be the real one, and another order would have others.", "With 4d and 5d ions we have set three insulators against measurements, whose sizes are uncertain by a factor of two or three. For SrRu₂O₆ and NaOsO₃ r²SCAN gave the measured easy axis, but a smaller size, by up to about five times, or fifteen with canting left out. For (NH₄)₂ReF₆, with rubidium standing in for its ammonium, it gave about twice the size that a powder's susceptibility suggests, and the other sign.", "The anisotropy is for 0 K, and includes the dipolar energy. We haven't tested the orbital moments against measurements.", "An element's sites are numbered as they come in the structure.", "The remaining notes are on the crystal's structure and ground state.", "r²SCAN+U+rVV10 can choose the wrong magnetic order, or give one to a crystal that really has none."], "caution": "The crystal's structure or ground state is in some doubt; see the notes after the results.", "values": {"anisotropy_constant_MJ_per_m3": 0.68, "anisotropy_energy_meV_per_magnetic_atom": 0.6, "easy_axis": "[1 −0.02 0.61]", "hard_axis": "[−0.53 0.04 1]", "direction_is_clear_of_the_known_error": null, "spin_magnetisation_T": 0.18, "orbital_moments_μB": {"spins along [1 −0.02 0.61]": {"Ru1": 0.098, "Ru2": 0.094, "O15": 0.001, "O16": 0.001}, "spins along [0.07 1 0.02]": {"Ru1": 0.076, "Ru2": 0.072, "O15": 0.002, "O16": 0.002}}}, "structure": {"cell": {"a": 8.611, "b": 8.868, "c": 9.786, "alpha": 91.09, "beta": 109.57, "gamma": 91.75}, "sites": [["K", "2i", 0.1495, 0.8532, 0.6716], ["K", "2i", 0.1963, 0.6043, 0.2697], ["Mn", "1a", 0, 0, 0], ["Ru", "2i", 0.4571, 0.0523, 0.586], ["Ru", "2i", 0.462, 0.4507, 0.0892], ["H", "2i", 0.0214, 0.3047, 0.0709], ["H", "2i", 0.107, 0.2039, 0.6584], ["H", "2i", 0.0882, 0.3499, 0.5738], ["H", "2i", 0.1402, 0.2815, 0.9809], ["H", "2i", 0.2709, 0.5234, 0.6267], ["H", "2i", 0.3154, 0.0523, 0.9925], ["H", "2i", 0.3048, 0.9373, 0.1079], ["H", "2i", 0.3176, 0.4052, 0.5303], ["C", "2i", 0.1891, 0.973, 0.3243], ["C", "2i", 0.1889, 0.5818, 0.8711], ["C", "2i", 0.4094, 0.2412, 0.8441], ["C", "2i", 0.4567, 0.261, 0.3634], ["O", "2i", 0.0252, 0.2747, 0.6088], ["O", "2i", 0.0394, 0.2421, 0.9922], ["O", "2i", 0.0445, 0.6211, 0.8078], ["O", "2i", 0.051, 0.992, 0.2306], ["O", "2i", 0.2187, 0.0156, 0.4583], ["O", "2i", 0.2289, 0.5163, 0.9954], ["O", "2i", 0.2316, 0.4747, 0.5308], ["O", "2i", 0.2561, 0.9609, 0.0055], ["O", "2i", 0.3049, 0.908, 0.2879], ["O", "2i", 0.3026, 0.6085, 0.8125], ["O", "2i", 0.355, 0.1231, 0.7656], ["O", "2i", 0.3909, 0.2525, 0.9708], ["O", "2i", 0.4071, 0.3747, 0.2882], ["O", "2i", 0.4418, 0.2546, 0.4916], ["O", "2i", 0.4769, 0.8496, 0.6831], ["O", "2i", 0.4821, 0.3496, 0.7995]], "relaxed_in": "r²SCAN+U+rVV10 (U = 1.7 eV on Mn)", "starting_structure": "a measured one from the Crystallography Open Database"}, "ground_state": {"method": "r²SCAN+U+rVV10", "program": "dft", "energy_above_hull_meV_per_atom": 3, "magnetic_order": "ferromagnetic", "kind_of_order_is_decided_in_this_method": false}, "notes_on_the_results": {"notes": ["These values may be far off, even in sign, since it is an insulator whose Ru has 3 of one spin's d orbitals, and none of the other's, over 80% full, but doesn't lie in an octahedron of anions.", "Spin–orbit coupling is added to the collinear state by second variation. In r²SCAN the spin moments within atomic spheres are Mn 4.25, Ru1 1.06, Ru2 1.05 μB. This calculation leaves out the U, so its moments and gap differ from the ground state's. The magnetic atoms are taken to be those of Mn, Ru1 and Ru2. Without spin–orbit coupling, and on a rough k-mesh, the gap is about 0.8 eV.", "The easiest direction comes out as [1 −0.02 0.61]. Spins along [0.07 1 0.02] cost 0.60 meV per magnetic atom more, and along [−0.53 0.04 1], the hardest, 2.63. The barrier between the first two is K = 0.68 MJ/m³.", "In meV per magnetic atom, the energy along [0.07 1 0.02] less that along [1 −0.02 0.61] is made of +0.60 from spin–orbit coupling in second variation and +0.00 from the dipolar fields between the atoms (without a sample's shape). Half the change in each element's spin–orbit energy is K +0.00, Mn +0.00, Ru +0.59, H +0.00, C +0.00, O +0.00. That splits what two elements cause together equally between them, and would add up to the first part if second order were exact.", "Orbital moments are means over a site's atoms, projected on orthogonalised (Löwdin) atomic orbitals, in second variation, and positive where parallel to the atom's spin.", "The anisotropy field 2|K|/M would be 9.4 T and the hardness 5.09, but no field, magnetic hardness or energy product is given as a value where μ₀M is under 0.2 T.", "The dipolar part is summed over the spin density of the run without spin–orbit coupling. It leaves out each atom's field on itself, taking an atom to be all the points that lie nearest to it.", "In its projected form, r²SCAN sees the spin density only along the direction that is being tested, so a tilt of the spins away from that direction has no exchange field.", "The finest k-mesh has 192 points, with a smearing of 0.05 eV. The directions are compared by their free energies at that smearing. The PAW data and the cutoff, of 594 eV, are the defaults of the DFT code.", "The remaining notes are on the crystal's structure and ground state.", "The magnetic order is undecided, since the lowest states are too close to rank with confidence.", "The crystal has moments on Ru, which has no U, and in our tests on such compounds the gap in r²SCAN+U+rVV10 was typically a third of HSE06's.", "The ground state leaves out spin–orbit coupling, which is strong on Ru, and can change or remove the moments, and with them the order and any gap."]}, "run_times": {"this_property": ["r²SCAN single point (65 atoms, 24 k-points, spin-polarised): 1.8 min on 8 vCPUs (Intel Xeon).", "NumPy and SciPy, dipolar sum over the spin density: 93 s on 8 vCPUs (Intel Xeon).", "r²SCAN single point with force-theorem magnetic anisotropy, continued from the converged state, 2 runs (65 atoms, 24 k-points, spin-polarised): 3.2 min and 16 min (192-point k-mesh for the non-self-consistent bands) on 8 vCPUs (Intel Xeon).", "Together these used 3.0 vCPU-hours."]}}